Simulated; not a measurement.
{"formula": "ZrAg", "space_group": "P4/nmm", "property": "surface energy and work function", "of": {"face": "(1 0 0)", "termination": "half a plane of ZrAg, with ZrAg at 1.74 Å beneath it as cut"}, "method": {"name": "r²SCAN on a slab", "program": "dft", "known_error": "In our r²SCAN tests, work functions were 0.2 eV too low on average and up to 0.7 (37 faces of 16 crystals), and five elements' mean surface energies within 21% of measurement; compounds' are untested."}, "notes": ["The surface stress is rough: in our test on one face of a metal, it went from 0.8 to 1.9 N/m with the mesh and the thickness.", "The cut leaves half of one plane on each side, and a face that ends in a whole plane can have very different values.", "The cut breaks 21.7 Zr–Ag (2.94 to 3.10 Å), 17.4 Zr–Zr (3.11 to 3.48 Å) and 8.7 Ag–Ag (2.88 Å) bonds per nm², for the two new faces together.", "The slab is bare and stoichiometric. A learned potential (PET-OMat) chose its cut and starting positions, from which r²SCAN relaxed it. A reconstruction may have been missed, and no other thickness was tried."], "structure": {"origin_choice": 2, "cell": {"a": 3.48, "c": 6.607}, "sites": [["Zr", "2c", 0.25, 0.25, 0.1443], ["Ag", "2c", 0.25, 0.25, 0.6128]], "relaxed_in": "r²SCAN", "starting_structure": "a measured one from the Crystallography Open Database", "slab": {"atoms": 32, "thickness_A": 13.9, "surface_cell": {"a": 3.48, "b": 13.21, "gamma": 90.0}}}, "values": {"surface_energy_J_per_m2": 1.85, "work_function_eV": 3.34, "tensile_surface_stress_averaged_over_directions_N_per_m": 2.1, "outer_atoms_move_out_from_slab_middle_A": {"Zr": -0.22, "Ag": -0.09}}, "ground_state": {"method": "r²SCAN", "program": "dft", "energy_above_hull_meV_per_atom": 0, "magnetic_order": "none"}, "notes_on_the_results": {"notes": ["Another cut of this face gives 1.76 J/m²."]}, "run_times": {"this_property": ["The learned potential PET-OMat, first guess at the structure, which DFT may not use (4 atoms): 9 s on 4 vCPUs (AMD EPYC).", "The learned potential PET-OMat, screening and relaxations of candidate slabs, 3 runs (at most 112 atoms): from 22 s (1 face) to 1.7 min (14 faces) on 16 vCPUs, summing to 2.5 min.", "r²SCAN relaxation in a fixed cell (8 atoms, 121 k-points, cell with vacuum, 3 steps): 17 s on 4 vCPUs (AMD EPYC).", "r²SCAN relaxation in a fixed cell, 5 runs (cell with vacuum, 5 steps): from 19 s (16 atoms, 66 k-points) to 1.7 min (40 atoms, 33 k-points) on 16 vCPUs (AMD EPYC), summing to 4.6 min.", "r²SCAN single point, 6 runs: from 12 s (4 atoms, 2,560 k-points) to 45 s (8 atoms, 1,408 k-points) on 4 vCPUs (AMD EPYC), summing to 2.8 min.", "r²SCAN single point, 5 runs (cell with vacuum): from 21 s (16 atoms, 144 k-points) to 1.9 min (40 atoms, 64 k-points) on 16 vCPUs (AMD EPYC), summing to 5.5 min.", "Together these used 3.6 vCPU-hours.", "These runs were for 6 cuts of its faces together."]}}